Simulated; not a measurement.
{"formula": "CaCd2Sb2", "space_group": "P-3m1", "property": "lattice thermal conductivity", "of": {"temperature_K": 300}, "method": {"name": "the phonons' Boltzmann equation with three-phonon, four-phonon and isotope scattering, and wave-like tunnelling between branches, on forces from r²SCAN+rVV10", "program": "The DFT code, phono3py 4.13 and FourPhonon 1.3, with our own scripts for the force constants", "known_error": "In our test of r²SCAN near 300 K on 44 crystals that are bonded in three dimensions, it lay typically 13% above single crystals' measured values and 50% above polycrystals', and one in ten was off by a factor of 2."}, "notes": ["The conductivity is a mean over directions, for the perfect lattice as it is at 0 K, whether or not that survives to this temperature.", "The force constants were fitted to the forces in 114 randomly displaced supercells, with Born charges found by perturbation theory with r²SCAN.", "The strongest bonds set the cubic forces' share, which says little of a loosely held atom.", "The carriers' medians are weighted by the heat that each mode carries, and that of the free path needn't be the product of the other two. These medians follow whichever modes still carry the heat, so more scattering can raise them.", "Branches are counted from the lowest at each wavevector.", "The phonons' mesh has 2,601 wavevectors, and a listed mode's share of the heat is that of all its equivalent wavevectors together. The modes nearest Γ also stand for the longer waves that the mesh misses, so their shares, and those of the lowest frequencies, depend on the mesh. The four-phonon rates are sampled at random, so the lifetime and share of a mode that is scattered mostly that way can be far off.", "Tunnelling between branches is in the conductivity, and is left out of the shares of the heat and of the medians.", "Wavevectors q are in the reciprocal axes of the conventional cell.", "The values leave out spin–orbit coupling.", "The remaining notes are on the crystal's structure and ground state.", "Without spin–orbit coupling, a narrow gap in r²SCAN+rVV10 of a compound of Sb, Te, Hg or Tl can be too wide as well as too narrow.", "With spin–orbit coupling a gap in r²SCAN+rVV10 is usually too narrow, so it needn't be nearer the real one than the gap without."], "structure": {"cell": {"a": 4.656, "c": 7.568}, "sites": [["Ca", "1a", 0, 0, 0], ["Cd", "2d", "1/3", "2/3", 0.3706], ["Sb", "2d", "1/3", "2/3", 0.7633]], "relaxed_in": "r²SCAN+rVV10", "starting_structure": "a measured one from the Crystallography Open Database"}, "values": {"conductivity_W_per_m_K": 2.2, "conductivity_by_axis_W_per_m_K": {"a": 2.4, "b": 2.4, "c": 1.8}, "isotopically_pure_conductivity_W_per_m_K": 2.2, "conductivity_in_100_nm_grains_W_per_m_K": 1.5, "conductivity_by_axis_within_one_100_nm_grain_W_per_m_K": {"a": 1.6, "b": 1.6, "c": 1.1}, "frequency_below_which_heat_is_carried_in_100_nm_grains_cm-1": {"50%": 37, "90%": 112}, "percent_of_heat_by_the_lowest_three_branches_in_100_nm_grains": 77, "lattice_thermal_diffusivity_mm2_per_s": 1.5, "isochoric_heat_capacity_MJ_per_m3_K": 1.42, "heat_carriers": {"median_free_path_nm": 38, "median_speed_km_per_s": 1.7, "median_lifetime_ps": 19, "percent_of_heat_capacity_that_carries_half_the_heat": 0.93}, "frequency_below_which_heat_is_carried_cm-1": {"50%": 32, "90%": 63}, "percent_of_heat_by_frequency_cm-1": {"0 to 20": 30, "20 to 40": 39, "40 to 60": 20, "60 to 80": 3, "80 to 100": 0, "100 to 120": 2, "120 to 140": 3, "over 140": 2}, "percent_of_heat_by_branch": {"1": 25, "2": 33, "3": 27, "4": 5, "5": 3, "6": 0, "7 to 15": 8}, "modes_that_carry_the_most_heat": [{"branch": 3, "at": "q = (1/17, 0, 0)", "equivalent_wavevectors": 6, "frequency_cm-1": 18, "speed_km_per_s": 3.7, "lifetime_ps": 74, "percent_of_heat": 6.0}, {"branch": 2, "at": "q = (1/17, 0, 1/9)", "equivalent_wavevectors": 6, "frequency_cm-1": 14, "speed_km_per_s": 2.0, "lifetime_ps": 160, "percent_of_heat": 3.3}, {"branch": 3, "at": "q = (0, 0, 1/9)", "equivalent_wavevectors": 2, "frequency_cm-1": 17, "speed_km_per_s": 3.4, "lifetime_ps": 120, "percent_of_heat": 3.0}, {"branch": 2, "at": "q = (1/17, 0, 0)", "equivalent_wavevectors": 6, "frequency_cm-1": 10, "speed_km_per_s": 2.0, "lifetime_ps": 130, "percent_of_heat": 3.0}, {"branch": 2, "at": "q = (0, 1/17, 1/9)", "equivalent_wavevectors": 6, "frequency_cm-1": 15, "speed_km_per_s": 2.0, "lifetime_ps": 130, "percent_of_heat": 2.8}, {"branch": 1, "at": "q = (1/17, 0, 1/9)", "equivalent_wavevectors": 6, "frequency_cm-1": 13, "speed_km_per_s": 1.8, "lifetime_ps": 160, "percent_of_heat": 2.6}, {"branch": 3, "at": "q = (0, 1/17, 1/9)", "equivalent_wavevectors": 6, "frequency_cm-1": 23, "speed_km_per_s": 3.3, "lifetime_ps": 42, "percent_of_heat": 2.4}, {"branch": 3, "at": "q = (1/17, 1/17, 1/9)", "equivalent_wavevectors": 12, "frequency_cm-1": 34, "speed_km_per_s": 3.2, "lifetime_ps": 19, "percent_of_heat": 1.7}], "heat_capacity_weighted_anharmonic_linewidth_percent_of_frequency": 3.6, "cubic_forces_at_classical_thermal_displacements_percent_of_harmonic": 25, "four_phonon_percent_of_heat_carrying_phonons_scattering": 16, "tunnelling_percent_of_conductivity": 6}, "measured": ["Measured: thermal conductivity 1.06 W/(m K) (295 K, less the electrons' part, measured total less a negligible Wiedemann-Franz part)."], "ground_state": {"method": "r²SCAN+rVV10", "program": "dft", "energy_above_hull_meV_per_atom": 0, "magnetic_order": "none"}, "notes_on_the_results": {"notes": ["The conductivity would be 19% higher without four-phonon scattering, and 1% lower in the relaxation-time approximation.", "Our own correction for the longest sound waves, which phono3py's mesh samples poorly, gives 11% of the conductivity.", "The grains' walls are taken to scatter every phonon. The conductivity in grains includes 0.14 W/(m K) of tunnelling, which was calculated again with the walls' scattering added to the modes' widths. The values by axis within one grain include tunnelling.", "Tunnelling isn't calculated again for the mean values without four-phonon scattering and with one isotope of each element, but is held at 0.13 W/(m K).", "By the fitted force constants, the lowest optical mode at Γ is 48 cm⁻¹, moving the atoms mostly perpendicular to c, with 53% of its kinetic energy on Cd and 47% on Sb; and the lowest mode of the waves that double the cell, at A, is 23 cm⁻¹, moving the atoms mostly perpendicular to c, with 51% of its kinetic energy on Sb and 40% on Cd. Under 40 cm⁻¹ the fit can be off by tens of cm⁻¹, and can hide a weak instability. A mode can be low because its atoms are heavy, so these shares needn't show which atom is held most loosely.", "A separate calculation of its harmonic spectrum, by frozen waves, found no imaginary mode at its own wavevectors."]}, "run_times": {"this_property": ["Drawing of randomly displaced supercells: 1 s on 4 vCPUs (AMD EPYC).", "r²SCAN+rVV10 single point, 58 runs: from 7 s (30 atoms, 2×2×2 k-mesh) to 19 s (30 atoms, 18 k-points) on 16 vCPUs (AMD EPYC), summing to 10 min.", "r²SCAN+rVV10 single point, 60 runs: from 15 s (20 atoms, 2×2×2 k-mesh) to 29 s (20 atoms, 16 k-points) on 4 vCPUs (AMD EPYC), summing to 20 min.", "r²SCAN DFPT permittivity and Born charges with their ground state (5 atoms, 320 k-points, further k-points of its own for the field's response): 33 s on 16 vCPUs (AMD EPYC).", "phono3py and FourPhonon, phonon Boltzmann transport with three-phonon scattering and randomly sampled four-phonon processes, after a fit of force constants to given forces (5 atoms, 2,601 three-phonon q-points): 3.1 min on 16 vCPUs (AMD EPYC).", "Together these used 5.1 vCPU-hours."]}}